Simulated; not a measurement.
{"formula": "YbNi4As2", "space_group": "P4_2/mnm", "property": "electric field gradients and quadrupole couplings", "method": {"name": "r²SCAN", "program": "our DFT code", "known_error": "In our tests on 74 crystals, 83 quadrupole couplings of various elements lay typically 10% from the measured ones, and within 25% four times in five, though small ones can be far off."}, "notes": ["The gradients are for atoms at rest. Vzz is the tensor's principal value of largest size. A coupling is the size of eQVzz/h, for the isotope's tabulated quadrupole moment Q (Stone, IAEA, INDC(NDS)-0833, 2021).", "Spin–orbit coupling is left out, which can move the gradients at and beside Yb. In our tests it moved some heavy elements' by next to nothing, and Bi's in Bi₂Se₃ by over half.", "The gradient at Ni is less sure than the known error says. In our repeats of gradients over 0.3 × 10²¹ V/m² that passed our other checks, our DFT code's and VASP's sizes differed by over a quarter at 17 of 48 sites of Ni and 12 of 44 of Ir, against 4% of all others.", "The remaining notes are on the crystal's structure and ground state.", "r²SCAN binds trivalent Yb too weakly, by about 0.6 eV for each Yb atom beyond its usual error, and divalent YbCl₂ by 0.4, in our tests against measurement. It also puts Yb's filled 4f levels too high, which narrows the gap of a compound of divalent Yb or closes it."], "caution": "Some of these results are doubtful; see the notes after them.", "structure": {"cell": {"a": 7.212, "c": 3.699}, "sites": [["Yb", "2a", 0, 0, 0], ["Ni", "8i", 0.1549, 0.5859, 0], ["As", "4f", 0.2806, 0.2806, 0]], "relaxed_in": "r²SCAN", "starting_structure": "a calculated one from the Materials Project"}, "values": {"sites": {"Yb": {"Vzz_1e21_V_per_m2": null}, "Ni": {"Vzz_1e21_V_per_m2": -1.79, "asymmetry": 0.27, "isotope": "61Ni", "quadrupole_coupling_size_MHz": 7.01, "highest_NQR_line_MHz": 3.55}, "As": {"Vzz_1e21_V_per_m2": 6.07, "asymmetry": 0.69, "Vzz_axis": "at right angles to c", "isotope": "75As", "quadrupole_coupling_size_MHz": 45.6, "highest_NQR_line_MHz": 24.6}}}, "ground_state": {"method": "r²SCAN", "program": "our DFT code", "energy_above_hull_meV_per_atom": 1, "magnetic_order": "none"}, "notes_on_the_results": {"notes": ["In 10²¹ V/m², Vzz comes out as −3.99 (asymmetry 0.11) at Yb. That isn't given as a value, since the f shell may be partly filled, and this calculation can't be relied on for which of its orbitals are filled.", "By Löwdin's projections, As's p orbital along the axis of Vzz holds 1.24 electrons, and the two across it 1.31 each on average. These counts move charge from anions to cations, so they compare only between sites with like neighbours, and to about 0.03 electron. In our tests an imbalance of under 0.2 electron followed the gradient poorly.", "At Ni, a coarser mesh of k-points may change the gradient by up to a quarter, or by 0.04 × 10²¹ V/m² where it is small.", "The remaining notes are on the crystal's structure and ground state.", "Spin–orbit coupling takes the ground state's density of states at the Fermi level from 0.89 to 1.15 per eV per atom. So large a change may come from a sharp peak, and is then unreliable."]}, "run_times": {"this_property": ["Our DFT code, r²SCAN single point with electric field gradients (14 atoms, 980 k-points): 31 s on 16 vCPUs (AMD EPYC).", "Our DFT code, r²SCAN single point with electric field gradients (14 atoms, 448 k-points): 44 s on 4 vCPUs (AMD EPYC).", "Our DFT code, r²SCAN single point (14 atoms, 448 k-points): 66 s on 4 vCPUs (AMD EPYC).", "Together these used 16 vCPU-minutes."]}}